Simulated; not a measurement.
{"formula": "NbVO5", "space_group": "Pnma", "property": "core-level shift in X-ray photoemission", "of": {"line": "Nb 3d", "reference": "niobium, in space group 229"}, "method": {"name": "r²SCAN without spin–orbit coupling, with a core electron taken out of one atom in a supercell of 56 atoms, and the valence electrons relaxed (ΔSCF). Our own script subtracts the reference crystal's result", "program": "VASP 6.6.1, with our DFT code and pydefect 0.10.1 for a charged supercell's images", "known_error": "In our tests on 16 lines of oxides with a gap, 11 shifts were 0.4 to 1.5 eV above the measured ones, by 1.1 on average, and the others, which were Ti's and those of the narrow-gap Bi₂O₂Se, were up to 0.8 below them."}, "notes": ["The hole leaves the supercell charged. The screening part includes a correction of +0.42 eV for its periodic images, with the electrons' permittivity of 4.7 to 4.9 that our DFT code gives in r²SCAN.", "Counted from the valence band's top, as the known error's measurements of such crystals are too, a shift tells as much of that top as of the atom's charge. Counted from the Fermi level, as most spectra are, the line would lie higher by up to that top's real distance from the conduction band. The top is r²SCAN's, whose error differs between kinds of state, so a small shift between two crystals with unlike tops may be the functional's.", "A positive shift is a higher binding energy than the reference's. The initial-state part is from the level's depth in the ground state, and the screening part is positive where the hole is screened less well than in the reference. Satellites, vibrations and surfaces are left out.", "The level's depth is from the crystal's own cell, and the screening part from two runs of the supercell with the same settings, with the hole and without. There the hole's atom is a species of its own, and the others may have softer PAW files.", "The reference was calculated at its measured structure.", "The remaining notes are on the crystal's structure and ground state.", "In our tests on thirteen oxides of pentavalent V, the gap in r²SCAN was from 13% narrower than the measured one to 30% wider, and more often wider."], "structure": {"cell": {"a": 11.901, "b": 5.557, "c": 6.983}, "sites": [["Nb", "4c", 0.0588, 0.25, 0.1564], ["V", "4c", 0.346, 0.25, 0.9704], ["O", "4a", 0, 0, 0], ["O", "4c", 0.2045, 0.25, 0.0285], ["O", "4c", 0.4235, 0.25, 0.1773], ["O", "8d", 0.1237, 0.5012, 0.3425]], "relaxed_in": "r²SCAN", "starting_structure": "a calculated one from the Materials Cloud three-dimensional crystals database, as copied in the data set Massive Atomic Diversity"}, "values": {"binding_energy_from_the_valence_band_top_eV": 204.97, "binding_energy_shift_eV": 2.67, "initial_state_part_eV": 0.99, "screening_part_eV": 1.69, "counted_from": "the valence band's top", "reference_counted_from": "the Fermi level"}, "ground_state": {"method": "r²SCAN", "program": "our DFT code", "energy_above_hull_meV_per_atom": 0, "magnetic_order": "none"}, "run_times": {"this_property": ["Our DFT code, r²SCAN DFPT permittivity and Born charges with their ground state (28 atoms, 48 k-points, further k-points of its own for the field's response): 26 s on 16 vCPUs (AMD EPYC).", "pydefect, image-charge correction: 1 s on 4 vCPUs (AMD EPYC).", "Its runs, timed or not, include those on its reference."]}}